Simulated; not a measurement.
{"formula": "NbMnFe4", "space_group": "F-43m", "property": "relaxed structure and formation energy", "method": {"name": "r²SCAN", "program": "dft", "known_error": "On magnetic metals in our tests, it missed measured formation enthalpies by 0.08 eV per atom and volumes by 2% on average. Its competing phases and elements may have used one too. Put on one zero, their energies agreed within 0.13 meV per atom in nine of ten, but about one magnetic run in fifty ended in another state."}, "notes": ["A learned potential took the relaxation's first steps, and DFT finished it. No distortion of lower symmetry was looked for, except any that an order of spins or orbitals brings, so the crystal may be unstable against one.", "The hull is built from a list of measured and predicted phases of these elements, in the same method. Most of those were relaxed by a learned potential and then loosely by DFT, which in a few left the potential's cell as it was.", "In our tests the cohesive energies of 22 transition metals missed by 0.4 eV per atom on average, and a compound carries its elements' errors in proportion.", "The states at the Fermi level are averaged over about 0.1 eV.", "The formation energy is relative to bcc Nb, antiferromagnetic δ-Mn (lower in r²SCAN than its usual form) and ferromagnetic bcc Fe.", "Our list of phases has no other structure of this formula, so none was compared.", "r²SCAN puts the magnetic metals Cr, Fe and Co too low in energy beside many of their compounds, so one that has been made can seem unstable, most of all where that element is among its competing phases. In our tests, the formation energies of CoSb, Co₂P, Zr₂Co, HfCo₂, FeGe, FeSi and Cr₃Si lay about 0.1 to 0.2 eV per atom above measured ones, but those of Pt's alloys with Cr or Fe (CrPt₃, FePt, FePt₃ and Fe₃Pt) lay about as far below.", "r²SCAN can give a metal moments that are too large, or that the real one lacks, and can choose the wrong order."], "structure": {"cell": {"a": 6.809}, "sites": [["Nb", "4a", 0, 0, 0], ["Mn", "4c", 0.25, 0.25, 0.25], ["Fe", "16e", 0.6243, 0.6243, 0.6243]], "relaxed_in": "r²SCAN", "before_relaxation": {"source": "a calculated one from the Alexandria database", "space_group": "F-43m", "cell": {"a": 6.764}, "sites": [["Nb", "4a", 0, 0, 0], ["Mn", "4c", 0.25, 0.25, 0.25], ["Fe", "16e", 0.6246, 0.6246, 0.6246]]}}, "values": {"formation_energy_eV_per_atom": -0.086, "energy_above_hull_meV_per_atom": 0, "cohesive_energy_eV_per_atom": 4.81, "band_gap_eV": 0.0, "states_at_fermi_level_per_eV_per_atom": 0.43, "unenhanced_sommerfeld_coefficient_mJ_per_K2_per_mol_of_atoms": 1.0, "density_g_per_cm3": 7.81, "volume_Å3_per_atom": 13.15, "magnetic_order": "ferrimagnetic", "kind_of_order_is_decided_in_this_method": true, "net_moment_μB_per_formula_unit": 11.93, "dimensions_of_bonding": 3, "is_polar": false, "nearest_neighbours_Å": {"Fe–Fe": 2.39, "Mn–Fe": 2.82, "Nb–Fe": 2.82}, "neighbours": {"Nb": "12 Fe at 2.82 Å and 4 Mn at 2.95 Å", "Mn": "12 Fe at 2.82 Å and 4 Nb at 2.95 Å", "Fe": "6 Fe (3 at 2.39 and 3 at 2.42 Å), 3 Mn at 2.82 Å and 3 Nb at 2.82 Å [icosahedron]"}, "lowest_mixture_of_other_formulas": [{"formula": "Nb3MnFe8", "space_group": "R3m", "share_of_atoms": 0.667, "formation_energy_eV_per_atom": -0.053, "structure_is_from": "Alexandria"}, {"formula": "Fe", "share_of_atoms": 0.222}, {"formula": "Mn", "share_of_atoms": 0.111}], "energy_above_that_mixture_meV_per_atom": -51}, "notes_on_the_results": {"notes": ["The relaxed crystal is itself among the listed phases, one from Alexandria."]}, "run_times": {"relaxation_and_ground_state": ["The learned potential PET-OMat, first guess at the structure, which DFT may not use (6 atoms): 8 s on 4 vCPUs (Intel Xeon).", "r²SCAN single point, 2 runs (6 atoms, spin-polarised): 10 s (5×5×5 k-mesh) and 17 s (8×8×8 k-mesh, light settings) on 4 vCPUs (AMD EPYC).", "r²SCAN relaxation (6 atoms, 8×8×8 k-mesh, spin-polarised, 5 steps): 16 s on 4 vCPUs (AMD EPYC).", "r²SCAN relaxation, 2 runs (spin-polarised): 19 s (12 atoms, 256 k-points, 6 steps) and 24 s (6 atoms, 8×8×8 k-mesh, 8 steps) on 16 vCPUs (AMD EPYC).", "r²SCAN single point, 9 runs (spin-polarised): from 8 s (6 atoms, 8×8×8 k-mesh, light settings) to 33 s (12 atoms, 256 k-points, light settings) on 4 vCPUs (AMD EPYC), summing to 2.9 min.", "r²SCAN single point, 3 runs (12 atoms, spin-polarised): from 15 s to 28 s (both of those: 256 k-points, light settings) on 16 vCPUs (AMD EPYC), summing to 62 s.", "r²SCAN single point with band energies (6 atoms, 10×10×10 k-mesh, bands at 108 k-points, spin-polarised): 26 s on 4 vCPUs (AMD EPYC).", "Together these used 45 vCPU-minutes."]}}